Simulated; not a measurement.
{"material": "amorphous SiO₂/largely crystalline HfO₂ with an oxide layer of 75% Al and 25% Ho", "family": "dipole layers between amorphous silica and largely crystalline hafnia", "design": {"dopant": "Al", "codopant": "Ho", "share": 25}, "added_cations_1e14_per_cm2": {"Al": 5.44, "Ho": 1.81}, "method": "Learned potentials made this structure. NEP89 quenched the two films, and PET-MAD relaxed them, and then, with every mass set to 25 u, melted the middle of the stack at 5000 K, held it at 3200 K for 4.5 ps, cooled it to 1400 K in 9 ps and then to 100 K, and relaxed it. r²SCAN in our DFT code at 500 eV (PAW, Γ point, dipole correction) then relaxed it for up to 12 steps, towards 0.12 eV/Å. Atoms tagged 0 stayed where the potentials put them, and those tagged 2 moved as one body. The undoped stacks' and crystalline oxides' values were calculated beforehand in our DFT code, with the same PAW files. A threshold shift is the vacuum step of a blank, which is the same stack with a layer of HfO₂, less this stack's. The learned potential is poor for open 4f shells, so it melted Y in place of Ho, and only the DFT relaxation tells the two apart. There Ho is trivalent, with its 4f electrons held in the core, so their levels are left out of the gap.", "check_against_measurements": "This method missed its check: for six elements, differences between mean shifts were 0.32 V off, where 0.25 was allowed and predicting no change gives 0.44. That supports a large change's direction, and not its size. The other quantities are unchecked. Measured with Al alone, in other stacks: +40 mV for each 10¹⁴/cm² (Suarez-Segovia et al., IEEE Electron Device Letters), and +0.12 V for 0.56 nm of its oxide (Zheng et al., IEEE Transactions on Electron Devices, 2022). No measured shift was compared for Ho.", "limits": "There is no silicon channel, gate metal or fixed charge, and the layer was put at the interface by hand. The potentials have no explicit long-range electrostatics. PET-MAD's energies favour large dipoles more than r²SCAN's do, so it probably exaggerates differences between layers. The slab's free faces can set its gap. The melt's height is fixed by an assumed volume for each oxide, which the added thickness mostly repeats.", "note": "This is one small glass. Its step scatters from glass to glass by 0.6 to 1.2 V, depending on the layer, so only the mean of many is a prediction. A state's shares are as our DFT code divides it among the atoms, and another division would give other shares.", "caution": "Some of these results are doubtful; see the notes after them.", "zero_of_the_shifts": "The blank only adds HfO₂ to HfO₂, which should shift nothing, yet its vacuum step lies 0.26 ± 0.05 V from that of the stack with no layer, for an unknown cause. So the zero of these shifts is unsure by about that much, and those from the blank were mostly more negative than the measured ones.", "threshold_shift_of_all_cells_V": {"mean": 0.084, "standard_error": 0.072, "cells": 127, "mean_from_the_stack_with_no_layer": 0.348}, "r2SCAN": {"vacuum_step_hafnia_less_silica_eV": -1.406, "slab_gap_eV": 4.083, "highest_filled_state_shares": {"O": 0.96, "Si": 0.0, "Hf": 0.04, "Al": 0.0, "Ho": 0.0}, "lowest_empty_state_shares": {"O": 0.47, "Si": 0.02, "Hf": 0.41, "Al": 0.02, "Ho": 0.08}, "threshold_shift_V": -0.017, "largest_force_left_eV_per_angstrom": 0.107, "dopants": {"Al": {"effective_coordination_number": 4.08, "oxygen_bond_angstrom": 1.792, "share_of_its_oxygens_on_Si": 0.6, "share_of_its_oxygens_on_Hf": 0.6}, "Ho": {"effective_coordination_number": 4.88, "oxygen_bond_angstrom": 2.257, "share_of_its_oxygens_on_Si": 0.1, "share_of_its_oxygens_on_Hf": 1.0}}, "Si_O_Si_bridges": 36, "oxygens_on_one_Si": 25, "O_O_bonds": 0}, "structure_from_the_learned_potentials": {"cell_angstrom": [10.5, 10.5, 29.0], "elements": "O O Si O O O O O O Si Si O Si Si Si O O O Si O O O Si O O O Si Si O O Si O O O Si O Si O O Si O O O O O Si O Si O Si Si O O Si Si Si O O O O O Si O O O O Si Si O O O O Hf Hf O Hf O O Hf O Hf O O Hf Hf O Hf O Hf O O O O O O Hf O O O O O Hf O Hf O O Hf Hf O O Hf O O O O O O O O O Hf O O O O Hf O O Hf Hf Hf O O Hf O Hf Hf O O O O O Hf O O O Al Al Ho Al O O O O O O O O Ho Al Al O O Al", "tags": "10000100011111010100010000011110100100011101110110011100100100010010101011121212111122212122221111112211112121212221212212112212111122222222112211111111111111111111", "positions_angstrom": [[4.925, 4.25, 10.287], [2.27, 1.735, 8.565], [4.449, 5.534, 6.367], [8.019, 7.15, 5.374], [8.524, 3.012, 6.599], [0.338, 2.563, 10.848], [5.318, 6.712, 5.626], [0.569, 9.319, 8.815], [6.514, 10.289, 7.865], [2.985, 0.775, 9.705], [3.268, 6.175, 13.5], [6.121, 8.461, 10.076], [1.116, 4.48, 16.844], [8.35, 10.164, 19.573], [6.81, 8.898, 8.682], [2.568, 3.656, 16.774], [5.598, 1.404, 6.002], [8.346, 9.054, 9.279], [6.651, 0.181, 6.267], [6.735, 7.722, 7.572], [9.37, 0.597, 8.018], [5.764, 2.077, 12.647], [8.494, 4.187, 7.712], [1.124, 5.967, 8.49], [9.398, 8.479, 7.065], [2.342, 7.92, 7.343], [1.857, 1.486, 6.977], [9.716, 3.6, 10.368], [4.469, 1.145, 10.272], [3.442, 8.069, 16.763], [8.368, 2.191, 15.052], [7.057, 4.287, 8.412], [0.99, 1.696, 13.274], [2.818, 5.676, 6.273], [5.484, 4.293, 8.757], [9.576, 6.661, 13.363], [4.62, 2.615, 6.5], [8.17, 0.663, 5.83], [8.886, 5.684, 7.295], [7.058, 7.665, 11.205], [3.399, 5.572, 14.974], [4.176, 5.31, 12.494], [1.88, 10.378, 6.745], [5.967, 7.378, 12.342], [2.088, 0.731, 11.053], [1.077, 6.03, 10.109], [4.791, 5.529, 7.962], [1.535, 2.068, 11.809], [8.303, 8.43, 12.046], [1.972, 9.331, 7.978], [1.638, 6.504, 7.024], [8.368, 3.326, 11.18], [3.173, 8.692, 19.46], [3.598, 4.486, 11.218], [9.27, 1.555, 6.695], [6.573, 7.714, 5.953], [0.488, 7.367, 10.773], [0.367, 1.914, 6.418], [4.869, 4.063, 5.767], [7.002, 0.754, 11.003], [4.868, 2.918, 8.101], [9.285, 6.987, 6.413], [3.149, 9.836, 8.97], [9.746, 1.632, 15.799], [9.59, 3.572, 8.74], [6.321, 9.27, 5.48], [5.477, 0.865, 11.482], [9.541, 9.507, 8.321], [5.738, 8.472, 18.462], [3.066, 2.214, 6.18], [2.536, 5.445, 10.47], [0.346, 6.641, 6.022], [6.598, 2.059, 18.042], [2.531, 8.823, 15.208], [4.328, 10.18, 15.305], [3.112, 0.742, 22.088], [5.0, 0.684, 17.823], [8.362, 9.833, 21.609], [9.742, 7.1, 18.425], [6.61, 7.428, 23.623], [1.524, 9.959, 19.535], [4.962, 10.259, 12.601], [1.205, 0.812, 18.032], [5.56, 1.013, 14.5], [10.111, 5.989, 22.099], [3.108, 4.615, 23.573], [8.365, 3.324, 23.196], [7.956, 6.437, 10.689], [4.863, 8.576, 23.194], [8.288, 7.312, 15.879], [1.363, 7.105, 21.807], [4.86, 1.86, 21.803], [4.862, 7.107, 21.805], [3.11, 9.866, 23.556], [7.056, 1.535, 15.845], [9.907, 1.745, 18.033], [5.91, 6.034, 15.683], [1.723, 0.153, 15.441], [9.781, 5.908, 19.964], [1.142, 5.896, 17.71], [10.11, 7.427, 23.622], [3.112, 5.988, 22.1], [6.731, 5.511, 19.939], [4.508, 4.479, 16.134], [8.661, 8.634, 19.111], [3.132, 0.604, 19.958], [6.611, 5.992, 22.097], [4.871, 9.903, 19.441], [10.116, 2.175, 23.616], [8.231, 0.522, 18.056], [8.362, 8.579, 23.194], [6.575, 9.105, 14.437], [8.367, 4.584, 21.617], [1.366, 1.859, 21.797], [1.357, 9.831, 21.609], [4.503, 2.459, 15.366], [6.614, 9.871, 23.566], [4.235, 5.62, 17.775], [4.867, 9.832, 21.61], [10.116, 4.617, 23.574], [2.727, 7.006, 18.404], [3.112, 2.172, 23.623], [5.198, 2.929, 19.165], [0.161, 3.496, 17.694], [4.857, 4.581, 21.617], [4.861, 3.324, 23.198], [0.91, 8.26, 18.561], [6.612, 4.618, 23.568], [4.943, 4.8, 19.531], [7.708, 5.309, 16.127], [8.573, 8.384, 14.099], [6.367, 3.865, 17.001], [8.36, 7.108, 21.805], [10.114, 0.74, 22.09], [6.612, 2.178, 23.619], [1.362, 8.575, 23.194], [6.612, 0.742, 22.091], [3.114, 7.425, 23.625], [10.111, 9.869, 23.565], [8.363, 1.859, 21.803], [8.306, 2.987, 18.954], [3.235, 5.886, 20.004], [1.364, 3.324, 23.195], [1.362, 4.58, 21.614], [8.233, 1.581, 13.572], [10.331, 5.085, 10.75], [0.296, 0.71, 14.541], [7.593, 2.063, 12.02], [3.09, 1.369, 16.766], [5.281, 8.646, 13.236], [9.796, 9.82, 14.257], [9.896, 0.423, 19.881], [0.439, 4.894, 15.44], [8.495, 5.527, 17.922], [0.986, 7.696, 15.165], [8.309, 3.789, 15.02], [3.726, 7.832, 13.728], [2.788, 3.153, 11.736], [5.74, 8.157, 16.414], [0.532, 6.225, 14.305], [8.362, 4.716, 19.641], [1.742, 6.095, 13.07], [6.8, 0.303, 19.952], [9.476, 6.842, 11.536]]}, "structure_after_r2SCAN": {"cell_angstrom": [10.5, 10.5, 29.0], "elements": "O O Si O O O O O O Si Si O Si Si Si O O O Si O O O Si O O O Si Si O O Si O O O Si O Si O O Si O O O O O Si O Si O Si Si O O Si Si Si O O O O O Si O O O O Si Si O O O O Hf Hf O Hf O O Hf O Hf O O Hf Hf O Hf O Hf O O O O O O Hf O O O O O Hf O Hf O O Hf Hf O O Hf O O O O O O O O O Hf O O O O Hf O O Hf Hf Hf O O Hf O Hf Hf O O O O O Hf O O O Al Al Ho Al O O O O O O O O Ho Al Al O O Al", "tags": "10000100011111010100010000011110100100011101110110011100100100010010101011121212111122212122221111112211112121212221212212112212111122222222112211111111111111111111", "positions_angstrom": [[4.962, 4.263, 10.289], [2.27, 1.735, 8.565], [4.449, 5.534, 6.367], [8.019, 7.15, 5.374], [8.524, 3.012, 6.599], [0.404, 2.621, 10.793], [5.318, 6.712, 5.626], [0.569, 9.319, 8.815], [6.514, 10.289, 7.865], [3.002, 0.785, 9.69], [3.329, 6.307, 13.424], [6.127, 8.467, 10.081], [1.193, 4.606, 16.733], [8.426, 10.327, 19.454], [6.81, 8.898, 8.682], [2.644, 3.774, 16.67], [5.598, 1.404, 6.002], [8.345, 9.052, 9.274], [6.651, 0.181, 6.267], [6.735, 7.722, 7.572], [9.37, 0.597, 8.018], [5.786, 2.164, 12.543], [8.494, 4.187, 7.712], [1.124, 5.967, 8.49], [9.398, 8.479, 7.065], [2.342, 7.92, 7.343], [1.857, 1.486, 6.977], [9.763, 3.655, 10.354], [4.493, 1.181, 10.202], [3.503, 8.2, 16.632], [8.416, 2.334, 14.957], [7.057, 4.287, 8.412], [1.016, 1.812, 13.236], [2.818, 5.676, 6.273], [5.484, 4.293, 8.757], [9.623, 6.758, 13.319], [4.62, 2.615, 6.5], [8.17, 0.663, 5.83], [8.886, 5.684, 7.295], [7.116, 7.713, 11.198], [3.442, 5.706, 14.897], [4.232, 5.408, 12.443], [1.88, 10.378, 6.745], [6.082, 7.434, 12.389], [2.137, 0.778, 11.06], [1.119, 6.068, 10.101], [4.791, 5.529, 7.962], [1.583, 2.138, 11.777], [8.363, 8.523, 11.985], [1.972, 9.331, 7.978], [1.638, 6.504, 7.024], [8.419, 3.415, 11.17], [3.25, 8.885, 19.279], [3.638, 4.542, 11.203], [9.27, 1.555, 6.695], [6.573, 7.714, 5.953], [0.531, 7.419, 10.733], [0.367, 1.914, 6.418], [4.869, 4.063, 5.767], [7.044, 0.843, 10.918], [4.868, 2.918, 8.101], [9.285, 6.987, 6.413], [3.149, 9.836, 8.97], [9.795, 1.783, 15.699], [9.59, 3.572, 8.74], [6.321, 9.27, 5.48], [5.518, 0.934, 11.397], [9.541, 9.507, 8.321], [5.816, 8.654, 18.336], [3.066, 2.214, 6.18], [2.585, 5.486, 10.431], [0.346, 6.641, 6.022], [6.673, 2.224, 17.937], [2.583, 8.955, 15.092], [4.378, 10.306, 15.201], [3.19, 0.928, 21.96], [5.052, 0.859, 17.695], [8.44, 10.02, 21.482], [9.789, 7.27, 18.262], [6.688, 7.615, 23.495], [1.605, 10.117, 19.411], [5.023, 10.333, 12.512], [1.288, 0.968, 17.911], [5.637, 1.123, 14.415], [10.189, 6.176, 21.972], [3.186, 4.802, 23.445], [8.443, 3.511, 23.068], [8.007, 6.482, 10.686], [4.941, 8.763, 23.066], [8.385, 7.459, 15.826], [1.441, 7.292, 21.679], [4.938, 2.046, 21.675], [4.94, 7.294, 21.677], [3.188, 10.052, 23.428], [7.112, 1.696, 15.77], [9.989, 1.894, 17.931], [5.959, 6.198, 15.58], [1.782, 0.277, 15.366], [9.843, 6.095, 19.82], [1.225, 6.031, 17.573], [10.188, 7.614, 23.494], [3.19, 6.175, 21.972], [6.804, 5.686, 19.805], [4.566, 4.615, 16.035], [8.736, 8.802, 18.987], [3.202, 0.776, 19.839], [6.689, 6.178, 21.969], [4.943, 10.084, 19.31], [10.194, 2.361, 23.488], [8.316, 0.679, 17.935], [8.44, 8.766, 23.066], [6.637, 9.257, 14.38], [8.445, 4.77, 21.489], [1.444, 2.046, 21.67], [1.435, 10.018, 21.481], [4.58, 2.58, 15.261], [6.692, 10.058, 23.438], [4.288, 5.767, 17.659], [4.945, 10.019, 21.482], [10.194, 4.804, 23.446], [2.777, 7.157, 18.287], [3.19, 2.358, 23.495], [5.283, 3.103, 19.059], [0.234, 3.643, 17.596], [4.935, 4.768, 21.489], [4.939, 3.511, 23.07], [0.973, 8.392, 18.476], [6.69, 4.805, 23.44], [5.018, 4.972, 19.414], [7.754, 5.457, 16.016], [8.626, 8.507, 14.043], [6.433, 4.029, 16.892], [8.438, 7.295, 21.677], [10.192, 0.927, 21.962], [6.69, 2.364, 23.491], [1.44, 8.762, 23.066], [6.69, 0.929, 21.963], [3.192, 7.612, 23.498], [10.189, 10.056, 23.437], [8.441, 2.046, 21.675], [8.37, 3.156, 18.839], [3.315, 6.084, 19.886], [1.442, 3.51, 23.068], [1.44, 4.766, 21.486], [8.23, 1.68, 13.501], [10.377, 5.134, 10.746], [0.339, 0.827, 14.498], [7.603, 2.153, 11.947], [3.158, 1.51, 16.648], [5.356, 8.748, 13.18], [9.832, 9.95, 14.209], [9.965, 0.595, 19.764], [0.528, 4.991, 15.319], [8.557, 5.664, 17.797], [1.044, 7.824, 15.084], [8.363, 3.93, 14.912], [3.796, 7.951, 13.642], [2.836, 3.218, 11.733], [5.734, 8.295, 16.31], [0.601, 6.348, 14.228], [8.435, 4.892, 19.51], [1.807, 6.248, 12.98], [6.879, 0.49, 19.82], [9.526, 6.904, 11.507]]}, "notes_on_the_results": {"known_limit": "Where our DFT code holds a lanthanide's 4f shell in the core, it uses pslibrary's PAW files with an added f projector. That projector was set by agreement with VASP, so a repeat in VASP isn't wholly independent. "}, "run_times": ["melt and quench of 2 cells with the learned potential PET-MAD, 64 runs (164 atoms): 3,241 to 6,886 s each on 4 vCPUs (AMD EPYC, Intel Xeon).", "r²SCAN relaxation in our DFT code, 128 runs (164 atoms): 120 to 968 s each on 16 vCPUs (AMD EPYC, Intel Xeon).", "HSE06 single point in our DFT code, 4 runs (164 atoms): 566 to 756 s each on 16 vCPUs (AMD EPYC, Intel Xeon)."]}